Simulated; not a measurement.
{"step": "acac* + HCOOH* → Hacac* + HCOO*", "abbreviations": {"Hacac": "acetylacetone (enol), C5H8O2", "acac": "acetylacetonate, C5H7O2"}, "face": "Mo(321)", "about": "Part of a network of reactions for the thermal atomic layer deposition of Mo on itself. The slab was cut from the crystal at rev-vdW-DF2's lattice (a = 3.149 Å), and is 8.2 Å thick, with its lowest 45% of atoms held. It has narrow (110) terraces, between close-packed steps. In rev-vdW-DF2's tests of this slab with Cl, CO and an adatom, a finer k-mesh than the energies' moved an energy of adsorption by up to 0.02 eV (0.9%), a wider cell (where the site was the same) by 0.010 eV (0.5%), and more held layers by 0.007 eV (0.4%), where the percentages are of those energies' mean size.", "method": "Plane-wave PAW DFT in our DFT code. rev-vdW-DF2 made the structures and vibrations, from starts that learned potentials proposed, and r²SCAN+rVV10, optB88-vdW and RPBE are single points on those structures. optB88-vdW is close kin to rev-vdW-DF2, so their agreement shows little, and RPBE has no dispersion, so it binds large fragments too weakly. A star marks what is adsorbed. Each fragment is alone in its cell on a clean face, where a film that grows is crowded and rough. Energies are electronic, with no zero-point energy unless they say so. The slab is Mo99, with its lowest 45 atoms held, in a cell of 1.67 nm² by 25 Å, with a dipole correction. Its k-mesh is 2×2 shifted for structures and 2×2 shifted for energies, which are extrapolated from a Gaussian smearing of 0.2 eV. Each energy had a search for lower electronic states. rev-vdW-DF2's also tested for a magnet, and the other methods have spin only where it found one. Wavenumbers are with the slab held still, so by the reduced mass the stretch of a bond to one of its atoms is too low, by up to about half where that atom is much the lighter. Reactants and products are each at their lowest found, and apart, from runs that aren't among those timed here. Atoms count as bonded within 1.22 times the sum of their covalent radii plus 0.1 Å, and hollows of different stacking aren't told apart.", "search": "The learned potential PET-MAD began 18 scans and 40 guesses with the bonds half made, and refined the lowest, which it also tried at 24 other places. Another learned potential climbed from 32 copies of the lowest tops. DFT tried 4 of the lowest paths, and a lower one may exist. Moves between sites and conformers are taken to be faster than the step. One calculator jumped between all these structures, which is the likely cause of any warning on its trajectory's energy.", "known_errors": ["Against 15 barriers of small molecules on Ru, Rh, Ir and NiAl, derived from measurements (three are those of functionals that match molecular beams, one of them RPBE), the mean absolute error was 0.41 eV (46% of the mean size) in rev-vdW-DF2, 0.50 (55%) in r²SCAN+rVV10, 0.35 (39%) in optB88-vdW and 0.16 (18%) in RPBE. On average rev-vdW-DF2 put the 7 from the gas 0.56 eV (77%) too low, the 5 splittings on the surface 0.29 eV (31%) too low and the 3 recombinations 0.28 eV (22%) too high. In rev-vdW-DF2, 29 differences between them of over 0.2 eV (0.87 on average) were 58% off, and 86% had the right sign. So rev-vdW-DF2 missed our pass mark (0.2 eV and 25%, with differences under 50% off and 85% right in sign). RPBE met it. Trends between faces are barely tested. No measured case had a halogen, a precursor or a large ligand, or was on Mo or a silicide.", "A random 162 steps were searched again on PET-MAD alone, about three times as hard and from another seed. In rev-vdW-DF2 its top was over 0.1 eV lower (about 14% of a typical barrier) in 24, and that much higher in 11. Only 10 of the lower ones were converged saddles that lead to the products, and those were at most 0.5 eV lower.", "As a test of the program alone, VASP made r²SCAN+rVV10 single points on the same structures for 1099 steps of smaller fragments without spin. Its barriers differed from our DFT code's by a mean 0.004 eV (0.6% of their mean size), and by at most 0.03."], "outcome": "The top is a saddle that was converged on DFT's forces, with a negative curvature along its mode. DFT relaxations from its two sides gave the structures before and after it. Those could stop at 0.05 eV/Å, so either may be a shelf and no true minimum.", "top_above_the_reactants_eV": {"rev-vdW-DF2": 0.95, "r²SCAN+rVV10": 1.02, "optB88-vdW": 0.97, "RPBE": 1.74, "range": "0.79 eV, 68% of their mean size (0.07 eV without RPBE)"}, "reaction_energy_eV": {"rev-vdW-DF2": -0.13, "r²SCAN+rVV10": -0.12, "optB88-vdW": -0.26, "RPBE": -0.47, "range": "0.35 eV, 143% of their mean size (0.14 eV without RPBE)", "signs": "agree"}, "rates": {"about": "By transition-state theory, at kT/h over the highest in free energy of the top and the two sides, with no tunnelling, diffusion or count of equivalent paths. Where two fragments meet, a constant is per site, and is to be multiplied by both coverages. The adsorbate's atoms vibrate harmonically on a rigid slab, with imaginary modes and those under 50 cm⁻¹ raised to that, which understates the entropy of what is loosely bound.", "°C": [200, 300, 400], "forward": {"rev-vdW-DF2_zero_point_change_to_the_top_eV": -0.11, "rev-vdW-DF2_prefactor_over_the_top_at_300_°C_per_s": "4.4e+11", "log10_rate_constant_per_s": {"rev-vdW-DF2": [2.7, 4.2, 5.3], "r²SCAN+rVV10": [2.0, 3.6, 4.8], "optB88-vdW": [2.6, 4.1, 5.2], "RPBE": [-5.6, -2.6, -0.5], "range": [8.3, 6.8, 5.8], "range_without_RPBE": [0.7, 0.6, 0.5]}}, "backward": {"rev-vdW-DF2_zero_point_change_to_the_top_eV": -0.18, "rev-vdW-DF2_prefactor_over_the_top_at_300_°C_per_s": "4.9e+10", "log10_rate_constant_per_s": {"rev-vdW-DF2": [1.1, 2.7, 3.9], "r²SCAN+rVV10": [0.5, 2.2, 3.5], "optB88-vdW": [-0.4, 1.5, 2.9], "RPBE": [-10.8, -7.1, -4.5], "range": [11.9, 9.8, 8.4], "range_without_RPBE": [1.5, 1.2, 1.0]}}}, "in_rev-vdW-DF2": {"apart": {"acac*": "C to 1 Mo; O to 2 Mo (×2); C to 2 Mo (×2)", "HCOOH*": "O to 1 Mo (×2); C to 2 Mo", "Hacac*": "C to 1 Mo (×2); O to 2 Mo; C to 2 Mo; O to 1 Mo", "HCOO*": "O to 1 Mo (×2)"}, "along_the_path": {"before": {"eV_against_the_top_on_the_structures_mesh": -0.26, "parting_O18–H19_Å": 1.01, "forming_O14–H19_Å": 1.63, "bonded": "C to 3 Mo; O to 2 Mo (×4); C to 2 Mo; C to 1 Mo (×2)"}, "top": {"eV_against_the_top_on_the_structures_mesh": 0.0, "parting_O18–H19_Å": 1.44, "forming_O14–H19_Å": 1.09, "bonded": "C to 3 Mo; O to 2 Mo (×4); C to 2 Mo; C to 1 Mo (×2)"}, "after": {"eV_against_the_top_on_the_structures_mesh": -0.05, "parting_O18–H19_Å": 2.15, "forming_O14–H19_Å": 0.99, "bonded": "C to 3 Mo; O to 2 Mo (×4); C to 2 Mo; C to 1 Mo (×2)"}}, "at_the_top": {"bonds_to_the_slab_Å": {"C5–Mo(s)": [2.36, 2.52, 2.64], "O6–Mo(s)": [2.08, 2.14], "C7–Mo(s)": [2.36, 2.48], "C9–Mo(s)": [2.24], "O14–Mo(s)": [2.22, 2.26], "O15–Mo(s)": [2.14, 2.15], "C16–Mo(s)": [2.12], "O18–Mo(s)": [2.27, 2.33]}, "own_bonds_Å": {"C1–C5": 1.52, "C5–O6": 1.44, "C5–C7": 1.52, "C7–C9": 1.46, "C9–C10": 1.5, "C9–O14": 1.47, "O15–C16": 1.41, "C16–O18": 1.42}, "bader_charge_e": -2.9, "bader_charges_e": {"C1": 0.03, "C5": 0.14, "O6": -1.04, "C7": -0.29, "C9": 0.17, "C10": 0.04, "O14": -1.15, "O15": -1.08, "C16": 0.69, "O18": -1.13}, "work_function_eV": {"clean": 4.46, "with_it": 4.13}, "d_band_centre_of_the_bonded_atoms_when_clean_eV": -0.19, "largest_move_of_a_slab_atom_Å": 0.19, "wavenumbers_cm-1": "341i 120 147 160 174 189 195 218 223 240 264 282 288 327 374 376 383 447 468 481 491 536 560 595 609 750 777 822 838 892 930 951 993 1001 1050 1054 1060 1115 1135 1163 1240 1297 1337 1350 1359 1396 1409 1422 1974 2782 2907 2912 2918 2973 2980 3016 3018", "structure_Å": "C1 0.00 0.00 2.79; H2 0.34 0.49 3.72; H3 -1.10 -0.07 2.81; H4 0.40 -1.02 2.78; C5 0.47 0.80 1.59; O6 -0.10 2.13 1.61; C7 1.98 0.96 1.47; H8 2.39 1.58 2.29; C9 2.80 -0.21 1.20; C10 3.78 -0.70 2.22; H11 4.49 -1.44 1.80; H12 3.26 -1.19 3.07; H13 4.38 0.13 2.60; O14 2.01 -1.30 0.60; O15 1.45 -4.28 1.55; C16 0.11 -3.87 1.39; H17 -0.45 -3.87 2.34; O18 0.00 -2.64 0.69; H19 1.17 -1.87 1.00; Mo(s) 0.63 -0.18 -0.73; Mo(s) 1.17 2.82 0.04; Mo(s) -1.28 1.34 0.09; Mo(s) 3.15 1.12 -0.57; Mo(s) 2.81 -1.89 -1.42; Mo(s) 2.95 -4.13 0.05; Mo(s) 0.48 -5.51 0.08; Mo(s) 0.39 -3.26 -1.46; Mo(s) -1.65 -1.69 -0.64"}}, "notes": ["Whatever has over nine atoms other than H is in a wider cell than the rest. Each energy is taken against its own cell's clean slab."], "run_times": ["a search for a fragment's poses with the learned potential PET-MAD (113 atoms): 812 s on 16 vCPUs (Intel Xeon).", "a search for a step's saddles with the learned potential PET-MAD (118 atoms): 1,778 s on 16 vCPUs (Intel Xeon).", "rev-vdW-DF2 search for a saddle and its ends in our DFT code, with the learned potential PET-MAD choosing the steps, 2 runs (118 atoms): 795 to 1,536 s each on 16 vCPUs (AMD EPYC).", "rev-vdW-DF2 relaxation of a slab in our DFT code (99 atoms): 82 s on 16 vCPUs (AMD EPYC).", "rev-vdW-DF2 single point on a slab in our DFT code, with a search for lower electronic states, 3 runs (99 to 118 atoms): 57 to 800 s each on 16 vCPUs (AMD EPYC).", "r²SCAN+rVV10 single point on a slab in our DFT code, with a search for lower electronic states, 2 runs (99 to 118 atoms): 197 to 317 s each on 16 vCPUs (AMD EPYC).", "optB88-vdW single point on a slab in our DFT code, with a search for lower electronic states, 2 runs (99 to 118 atoms): 90 to 181 s each on 16 vCPUs (AMD EPYC, Intel Xeon).", "RPBE single point on a slab in our DFT code, with a search for lower electronic states, 2 runs (99 to 118 atoms): 51 to 52 s each on 16 vCPUs (AMD EPYC).", "searches for saddles and their ends with a learned potential, and not DFT (118 atoms): 33 s on one shared H100.", "rev-vdW-DF2 force constants of an adsorbate by finite differences in our DFT code, 4 runs (118 atoms): 949 to 4,769 s each on 16 vCPUs (AMD EPYC, Intel Xeon)."]}